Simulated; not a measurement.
{"formula": "ScPdZn2", "space_group": "Cmcm", "property": "relaxed structure and formation energy", "method": {"name": "r²SCAN", "program": "dft", "known_error": "On alloys and other crystals with few anions or none in our tests, it missed measured formation enthalpies by 0.05 eV per atom and volumes by 1.5% on average. Its competing phases and elements may have used any of our builds. Put on one zero, their energies agreed within 0.13 meV per atom in nine of ten, but about one magnetic run in fifty ended in another state."}, "notes": ["A learned potential took the relaxation's first steps, and DFT finished it. No distortion of lower symmetry was looked for, except any that an order of spins or orbitals brings, so the crystal may be unstable against one.", "The hull is built from a list of measured and predicted phases of these elements, in the same method. Most of those were relaxed by a learned potential and then loosely by DFT, which in a few left the potential's cell as it was.", "In our tests the cohesive energies of 22 transition metals missed by 0.4 eV per atom on average, and a compound carries its elements' errors in proportion.", "The states at the Fermi level are averaged over about 0.1 eV.", "The formation energy is relative to hcp Sc (ferromagnetic in r²SCAN, unlike the real metal; the moments lower that metal by about 40 meV per Sc atom), fcc Pd (ferromagnetic in r²SCAN, unlike the real metal; the moments lower that metal by about 10 meV per Pd atom) and hcp Zn."], "structure": {"cell": {"a": 4.213, "b": 9.129, "c": 6.912}, "sites": [["Sc", "4c", 0, 0.0745, 0.25], ["Pd", "4c", 0, 0.7819, 0.25], ["Zn", "8f", 0, 0.3694, 0.0604]], "relaxed_in": "r²SCAN", "before_relaxation": {"source": "a calculated one from the Alexandria database", "space_group": "Cmcm", "cell": {"a": 4.171, "b": 9.291, "c": 7.075}, "sites": [["Sc", "4c", 0, 0.0741, 0.25], ["Pd", "4c", 0, 0.7814, 0.25], ["Zn", "8f", 0, 0.3693, 0.0572]]}}, "values": {"formation_energy_eV_per_atom": -0.557, "energy_above_hull_meV_per_atom": 34, "cohesive_energy_eV_per_atom": 3.32, "band_gap_eV": 0.0, "states_at_fermi_level_per_eV_per_atom": 0.53, "unenhanced_sommerfeld_coefficient_mJ_per_K2_per_mol_of_atoms": 1.25, "density_g_per_cm3": 7.05, "volume_Å3_per_atom": 16.62, "magnetic_order": "none", "dimensions_of_bonding": 3, "is_polar": false, "nearest_neighbours_Å": {"Zn–Zn": 2.53, "Pd–Zn": 2.55, "Sc–Pd": 2.67}, "neighbours": {"Sc": "3 Pd (1 at 2.67 and 2 at 2.83 Å) and 10 Zn (2 at 2.99, 4 at 3.05 and 4 at 3.11 Å)", "Pd": "6 Zn (2 at 2.55 and 4 at 2.61 Å) and 3 Sc (1 at 2.67 and 2 at 2.83 Å)", "Zn": "2 Zn at 2.53 and 2.62 Å, 3 Pd (1 at 2.55 and 2 at 2.61 Å) and 5 Sc (1 at 2.99, 2 at 3.05 and 2 at 3.11 Å)"}, "shortest_distances_of_other_pairs_Å": {"Sc–Sc": 3.71}, "lowest_mixture_of_other_formulas": [{"formula": "ScPdZn", "space_group": "Cmcm", "share_of_atoms": 0.6, "formation_energy_eV_per_atom": -0.739, "structure_is_from": "the Materials Project"}, {"formula": "PdZn3", "space_group": "I4/mmm", "share_of_atoms": 0.2, "formation_energy_eV_per_atom": -0.376, "structure_is_from": "the Materials Project"}, {"formula": "ScZn3", "space_group": "Pnma", "share_of_atoms": 0.2, "formation_energy_eV_per_atom": -0.359, "structure_is_by_analogy": true}], "energy_above_that_mixture_meV_per_atom": 34}, "notes_on_the_results": {"notes": ["Another structure of this formula, one from the Materials Project in space group Fm-3m, lies 2 meV per atom below the crystal, which counts as a tie, and its volume is about 7% smaller.", "No lower state came from starting with parallel or opposed spins."]}, "run_times": {"relaxation_and_ground_state": ["The learned potential PET-MAD, first guess at the structure, which DFT may not use (8 atoms): 16 s on 4 vCPUs (Intel Xeon).", "r²SCAN single point, 9 runs (8 atoms): from 7 s (240 k-points, light settings) to 24 s (800 k-points) on 4 vCPUs, summing to 1.9 min.", "r²SCAN single point, 4 runs (16 atoms, spin-polarised, light settings): from 7 s to 14 s (both of those: 120 k-points) on 16 vCPUs, summing to 42 s.", "r²SCAN relaxation (8 atoms, 288 k-points, 7 steps): 8 s on 16 vCPUs (AMD EPYC).", "r²SCAN single point with band energies (8 atoms, 400 k-points, bands at 292 k-points): 11 s on 16 vCPUs (AMD EPYC).", "Together these used 25 vCPU-minutes."]}}